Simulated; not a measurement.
{"formula": "Mg4Pd3In8", "space_group": "P-4m2", "property": "Bader charges", "method": {"name": "r²SCAN, with Bader's analysis of the density", "program": "our DFT code", "known_error": "In our tests on over 100 crystals, our DFT code's and VASP's mean charges of an element differed by 0.01 e in the median, and by about 0.3 e at most, in perchlorates, where our DFT code's match a calculation with all the electrons."}, "notes": ["Sites are numbered by element in the order of the structure's list, and are given only where an element's atoms differ by 0.05 e or more.", "A Bader charge is not an oxidation state: in a salt it's usually smaller, and in an alloy it also counts how the atoms share the space.", "Our own script averages the atoms' charges, and gives any maximum of the density on a bond between two like atoms of a non-metal or metalloid to those atoms.", "Electrons between the atoms, as in an electride, count as an atom's unless the density has a maximum there."], "structure": {"cell": {"a": 4.502, "c": 15.979}, "sites": [["Mg", "2g", 0, 0.5, 0.1026], ["Mg", "2g", 0, 0.5, 0.5975], ["Pd", "1a", 0, 0, 0], ["Pd", "1b", 0.5, 0.5, 0], ["Pd", "1c", 0.5, 0.5, 0.5], ["In", "2e", 0, 0, 0.2576], ["In", "2f", 0.5, 0.5, 0.2504], ["In", "2g", 0, 0.5, 0.4045], ["In", "2g", 0, 0.5, 0.898]], "relaxed_in": "r²SCAN", "starting_structure": "a calculated one from the Alexandria database"}, "values": {"mean_charges_e": {"Mg": 1.53, "Pd": -1.36, "In": -0.26}, "charges_of_unlike_sites_e": {"Mg1": 1.56, "Mg2": 1.5, "Pd1": -1.18, "Pd2": -1.19, "Pd3": -1.72, "In1": -0.5, "In2": -0.35, "In3": -0.2, "In4": 0.02}, "mean_basin_volumes_Å3": {"Mg": 7.2, "Pd": 25.6, "In": 27.3}}, "ground_state": {"method": "r²SCAN", "program": "our DFT code", "energy_above_hull_meV_per_atom": 64, "magnetic_order": "none"}, "run_times": {"this_property": ["Our DFT code, r²SCAN single point with Bader charges (15 atoms, 256 k-points): 58 s on 4 vCPUs (AMD EPYC)."]}}